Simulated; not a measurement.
{"formula": "V4MoRh5", "space_group": "P4/mmm", "property": "orbital make-up of the electronic states", "method": {"name": "r²SCAN, with Löwdin's projections of the states", "program": "our DFT code", "known_error": "In our tests on 61 crystals, our DFT code and VASP agreed within 0.05 eV on a centre and 1 point on a share nine times in ten, but another choice of orbitals often changes a share by 10 to 60% of itself, and typically moves a centre by 0.1 eV, or by 0.3 for an early metal's d and 0.7 for a metal's p."}, "notes": ["Our DFT code projects the states on free atoms' orbitals, made orthogonal by Löwdin's method, and our own script averages over energy, so counts and shares are approximate.", "A shell's centre is the mean energy of the middle 80% of its filled states, over all its element's atoms, and its marks are the means around their 10% and 90% points. Its count includes its share of the bonds, so a formally empty shell has one too.", "Energies are from the Fermi level, and states are counted down to −12 eV, or −17 for V 3d and Mo 4d. A shell may have gaps between its marks, so its centre is a mean and needn't be a level. Weight in a distant band can pull a mark far out, and the centre too.", "Densities of states are of both spins, and are converged to about 5%, except beside narrow peaks and in dips. Those at the Fermi level are averaged over about 0.1 eV, so beside a steep edge they take in its tail.", "The rest of the states lies in shells that aren't named, such as most elements' outer s, or in no orbital, as between the atoms. Most metals' empty p shells aren't projected on, so their neighbours' counts and shares take in part of that weight."], "caution": "The crystal's structure or ground state is in some doubt; see the notes after the results.", "structure": {"cell": {"a": 2.734, "c": 18.359}, "sites": [["V", "2g", 0, 0, 0.2043], ["V", "2g", 0, 0, 0.4015], ["Mo", "1a", 0, 0, 0], ["Rh", "1d", 0.5, 0.5, 0.5], ["Rh", "2h", 0.5, 0.5, 0.1064], ["Rh", "2h", 0.5, 0.5, 0.3034]], "relaxed_in": "r²SCAN", "starting_structure": "a calculated one from the Alexandria database"}, "values": {"filled_shells": {"V 3d": {"electrons_per_atom": 3.8, "centre_eV": -2.06, "lower_mark_eV": -4.7, "upper_mark_eV": -0.3}, "Mo 4d": {"electrons_per_atom": 5.2, "centre_eV": -2.79, "lower_mark_eV": -5.2, "upper_mark_eV": -0.6}, "Rh 4d": {"electrons_per_atom": 8.2, "centre_eV": -3.25, "lower_mark_eV": -5.0, "upper_mark_eV": -1.2}}, "states_at_the_fermi_level_per_eV_per_atom": 0.82, "mean_states_per_eV_per_atom_in_ranges_from_the_fermi_level": {"−1.5 to 0 eV": 1.04, "−0.3 to 0 eV": 0.87, "0 to 0.3 eV": 0.79, "0 to 1.5 eV": 1.16}, "shares_at_the_fermi_level_percent": {"V 3d": 57, "Rh 4d": 23, "Mo 4d": 10, "the rest": 11}, "states_at_the_fermi_level_per_eV_per_atom_of_its_element": {"V 3d": 1.17, "Mo 4d": 0.79, "Rh 4d": 0.38}}, "ground_state": {"method": "r²SCAN", "program": "our DFT code", "energy_above_hull_meV_per_atom": 30, "magnetic_order": "antiferromagnetic"}, "notes_on_the_results": {"notes": ["Within 1.5 eV of the Fermi level the density of states, per eV and atom and averaged over about 0.1 eV, is highest (1.58) at +1.45 eV. Within 1.5 eV of the Fermi level it is lowest (0.78) at +0.15 eV.", "The remaining notes are on the crystal's structure and ground state.", "Only some starts reach its moments, and DFT often gives such a metal moments that the real one lacks, so this one's may not be real.", "In its magnetic order, a distortion strains the crystal by up to 0.3% and shifts atoms by up to 0.02 Å, which is averaged out in the structure that is given."]}, "run_times": {"this_property": ["Our DFT code, r²SCAN single point with density of states (40 atoms, 225 k-points, 1,377-point k-mesh for the density of states, spin-polarised): 10 min on 16 vCPUs (Intel Xeon)."]}}